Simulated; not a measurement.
{"formula": "BaCuBi2", "space_group": "P4/nmm", "property": "electric field gradients and quadrupole couplings", "method": {"name": "r²SCAN+rVV10", "program": "dft", "known_error": "In our tests on 74 crystals, 83 quadrupole couplings of various elements lay typically 10% from the measured ones, and within 25% four times in five, though small ones can be far off."}, "notes": ["The gradients are for atoms at rest. Vzz is the tensor's principal value of largest size. A coupling is the size of eQVzz/h, for the isotope's tabulated quadrupole moment Q (Stone, IAEA, INDC(NDS)-0833, 2021, and for Bi arXiv:2503.19488). A site's number counts its element's sites in the structure's order. The gradients are calculated with harder PAW data than usual, which can change the gradients at elements other than Bi by about a tenth.", "Spin–orbit coupling is left out, which can move the gradients at and beside Bi. In our tests it moved some heavy elements' by next to nothing, and Bi's in Bi₂Se₃ by over half."], "caution": "Some of these results are doubtful; see the notes after them.", "structure": {"origin_choice": 2, "cell": {"a": 4.646, "c": 11.242}, "sites": [["Ba", "2c", 0.25, 0.25, 0.2425], ["Cu", "2a", 0.75, 0.25, 0], ["Bi", "2b", 0.75, 0.25, 0.5], ["Bi", "2c", 0.25, 0.25, 0.8778]], "relaxed_in": "r²SCAN+rVV10", "starting_structure": "a calculated one from the Alexandria database"}, "values": {"sites": {"Ba": {"Vzz_1e21_V_per_m2": -1.27, "asymmetry": 0.0, "isotope": "137Ba", "quadrupole_coupling_size_MHz": 7.23, "highest_NQR_line_MHz": 3.62}, "Cu": {"Vzz_1e21_V_per_m2": -0.37, "asymmetry": 0.0, "isotope": "63Cu", "quadrupole_coupling_size_MHz": 1.97, "highest_NQR_line_MHz": 0.985}, "Bi1": {"Vzz_1e21_V_per_m2": -101, "asymmetry": 0.0, "Vzz_axis": "along c", "isotope": "209Bi", "quadrupole_coupling_size_MHz": 1027, "highest_NQR_line_MHz": 171}, "Bi2": {"Vzz_1e21_V_per_m2": 19.5, "asymmetry": 0.0, "Vzz_axis": "along c", "isotope": "209Bi", "quadrupole_coupling_size_MHz": 198, "highest_NQR_line_MHz": 33.1}}}, "ground_state": {"method": "r²SCAN+rVV10", "program": "dft", "energy_above_hull_meV_per_atom": 110, "magnetic_order": "none"}, "notes_on_the_results": {"notes": ["By Löwdin's projections, Bi1's p orbital along the axis of Vzz holds 1.39 electrons, and the two across it 0.96 each on average; Bi2's p orbital along the axis of Vzz holds 1.22 electrons, and the two across it 1.29 each on average. These counts move charge from anions to cations, so they compare only between sites with like neighbours, and to about 0.03 electron. In our tests such counts followed large changes of a gradient, but not always those of about 10%.", "At Ba and Cu, a coarser mesh of k-points may change the gradient by up to a quarter, or by 0.04 × 10²¹ V/m² where it is small.", "The remaining notes are on the crystal's structure and ground state.", "Another structure of this formula, one from Alexandria in space group Cmcm, lies 37 meV per atom below the crystal."]}, "run_times": {"this_property": ["r²SCAN+rVV10 single point with electric field gradients, 2 runs (8 atoms, 800 eV cutoff): 54 s (768 k-points) and 99 s (1,620 k-points) on 16 vCPUs (Intel Xeon).", "r²SCAN+rVV10 single point (8 atoms, 384 k-points): 41 s on 4 vCPUs (Intel Xeon).", "Together these used 44 vCPU-minutes."]}}